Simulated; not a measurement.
{"property": "binding of a point defect to a dislocation", "host": "BAs", "host_structure": "zinc-blende", "dislocation": "30° Shockley partial", "burgers_vector": "1/6⟨112⟩, 1.95 Å long", "line": "⟨110⟩", "glide_plane": "{111}", "core": "As core", "form": "glide set, with its core atoms paired along the line", "defect": "B vacancy", "series": ["Substitutes for B, and its vacancy, at the 30° Shockley partial (As core) in BAs, by defect", "B vacancy at the dislocations of BAs, by dislocation"], "definition": "The defect's energy in the perfect crystal less that at its best place found at the core, each over the same cell without it, so that a positive value means attraction. The defect is defined by the atoms added and removed, and may take any shape. The main value has the Fermi level at the middle of each method's own gap, and on each side the charge that HSE06 makes stable there, among those found. The cores' own bands keep their filling.", "cell": "A periodic cell of 576 atoms, 13.5 Å long along the line, has two straight dislocations of opposite sign, joined by a ribbon of intrinsic stacking fault. Each lies 16 Å from the nearest other, and the cell was strained to cancel its mean stress, except along the line. The two cores are chemically unlike, and can carry opposite charges, which shifts each one's electrostatic potential. One dislocation takes the defect.", "method": "Plane-wave PAW DFT in our DFT code, at 0 K, with no vibrations or spin–orbit coupling. Every run has a cutoff of 330 eV (the middle of its fade, and below the program's default for many elements), with our DFT code's larger frozen core for As, and Gaussian smearing of 0.01 eV. r²SCAN relaxed the structures, at its own lattice. The values in HSE06 and a dielectric-dependent r²SCAN hybrid (10.7% exact exchange, which is 1/ε∞ in r²SCAN) are single points on those. Each supercell's energy follows our DFT code's search for lower electronic states, magnetic ones included. The reference is a perfect supercell of 576 atoms with the same length along the line. Forces are under 0.02 eV/Å, at the k-point (¼, ¼, ¼). Charged cells have Kumagai and Oba's correction, with r²SCAN's static permittivity (a mean of 9.4), and the two cells are aligned by the potential at the atoms farthest from the cores. A charge counts only where our own test finds its carriers bound to the defect, and not spread through the cell or along a core. A carrier that only a hybrid's own relaxation would trap is missed.", "search": "At the core the learned potential PET-MAD made 68 relaxations, from unlike sites and from random leaps. At each charge of the main search another learned potential relaxed 48 starts. In 128 more in all, a neighbour had filled the vacancy. DFT relaxed 17 structures: the lowest of those and some sites picked for their strain or bonding, and at other charges its own lowest and some with a bond opened. The perfect crystal was searched likewise, with 6 in DFT.", "known_errors": "This kind of calculation missed its small check against measurements. In Si, r²SCAN binds neutral O 44% and neutral B 90% more strongly than measured, and neutral Au 53% more weakly, though measurements average over sites. A weaker check of sites, mostly against images of nitride alloys, passed with 9 of 10: in eight cases in GaN, AlN and diamond (four from one experiment) r²SCAN puts the solute on the observed side of the core, as its size alone would, and in GaN it picks the dislocation that gathers more Al, but not the one that gathers more Mg. Binding energies in other hosts, and the charge levels, are unchecked. In 15 repeats, a cell with 1.8 times the atoms changed r²SCAN's binding by 0.025 eV (3%) on average, and by up to 0.08 eV (20%) for a charged dopant in GaAs. In 5, a longer line changed it by 0.016 eV (1%) on average. In 29 random cases, two searches from different seeds, one twice as wide and neither with exchanges of atoms, gave main values within 0.05 eV in 25. For a vacancy and an interstitial in SiC they differed by 0.6 and 0.7 eV (19 and 66%). In 6 cases the energy at some charge differed by over 0.1 eV, so the other charges and the levels are less sure. On 67 bindings in 14 semiconductors, r²SCAN in VASP differed by 0.024 eV (2%) on average, and at most by 0.18 eV (43%), for Cu in InP. That leaves out five in which VASP ended in another spin state, and those in which it gave no value. In 58 tests of r²SCAN, PBEsol and RPBE on small cells, these settings gave forces within 0.5% of those at 600 eV with the default cores.", "doubts": ["A charged defect's binding here includes the electrostatic potential of a charged line, which depends on the distance to the other core, and in a real crystal on its screening.", "Some of these results are doubtful; see the notes after them."], "charge": {"at_the_core": -1, "in_the_perfect_crystal": -1}, "binding_energy_eV": {"r²SCAN": 1.75, "HSE06": 1.8, "dielectric-dependent r²SCAN hybrid": 1.77}, "agreement": "All find attraction. They span 0.05 eV, or 3% of their mean size.", "by_charge": {"+2": {"r²SCAN at the core": "not calculated", "r²SCAN in the perfect crystal": "4 As at 2.07 Å from the defect's middle, 1.0 μB, and metastable, as freeing carriers to a band gains 0.20 eV"}, "+1": {"r²SCAN at the core": "leaves holes in a band", "r²SCAN in the perfect crystal": "4 As at 2.04–2.05 Å from the defect's middle, 0.0 μB"}, "0": {"r²SCAN at the core": "4 As at 2.01–2.14 Å from the defect's middle, 1.0 μB, but not stable while the clean core is neutral, so the core itself may hold these carriers", "r²SCAN in the perfect crystal": "4 As at 2.06 Å from the defect's middle, 3.0 μB"}, "−1": {"r²SCAN at the core": "4 As at 1.99–2.15 Å from the defect's middle, 0.0 μB", "r²SCAN in the perfect crystal": "4 As at 2.02–2.03 Å from the defect's middle, 0.0 μB", "binding_eV": {"r²SCAN": 1.75, "HSE06": 1.8}}, "−2": {"r²SCAN at the core": "4 As at 1.97–2.13 Å from the defect's middle, 1.0 μB", "r²SCAN in the perfect crystal": "4 As at 2.00 Å from the defect's middle, 1.0 μB", "binding_eV": {"r²SCAN": 1.82, "HSE06": 1.9}}, "−3": {"r²SCAN at the core": "4 As at 1.95–2.09 Å from the defect's middle, 0.0 μB", "r²SCAN in the perfect crystal": "4 As at 1.97–1.98 Å from the defect's middle, 0.0 μB", "binding_eV": {"r²SCAN": 1.81, "HSE06": 1.86}}}, "charge_levels": {"about": "Transitions between the charges that count, in eV above the perfect crystal's valence edge, so with no shallow, hydrogen-like ones. HSE06 has only the charges that r²SCAN makes stable, or nearly so, in or near its gap, at the core or in the crystal. The core's are given only within the window in which the clean core stays neutral, as judged by the clean array's bands and by opening a bond to trap two carriers.", "r²SCAN": {"crystal's_gap": 1.4, "in_the_perfect_crystal": {"0/−1": 0.45, "−1/−2": 0.89, "−2/−3": 1.32}, "window": [0.11, 0.7], "at_the_core": "none found", "binding_eV_with_the_Fermi_level_at_the_window's_ends": [1.41, 1.75]}, "HSE06": {"crystal's_gap": 1.84, "in_the_perfect_crystal": {"0/−1": 0.74, "−1/−2": 1.16, "−2/−3": 1.57}, "window": [0.12, 1.16], "at_the_core": {"−1/−2": 1.05}, "binding_eV_with_the_Fermi_level_at_the_window's_ends": [1.18, 1.9]}}, "by_place": {"about": "r²SCAN's binding at each unlike place that it relaxed, with the charge −3 there and in the perfect crystal. It leaves out 1 where the defect didn't hold that charge or the other dislocation changed, which may be lower.", "columns": ["x from the core's middle (Å)", "y", "the clean site's volume (% over the crystal's)", "nearest atoms", "binding (eV)"], "rows": [[1.6, 0.0, 6.2, "4 As at 1.95–2.09 Å from the defect's middle", 1.81], [-1.8, 0.0, 6.4, "4 As at 1.92–2.10 Å from the defect's middle", 1.8], [-1.9, 0.0, -0.2, "4 As at 1.77–2.08 Å from the defect's middle", 1.73], [0.4, 2.7, 6.0, "4 As at 1.85–2.22 Å from the defect's middle", 1.46]]}, "structures_in_r²SCAN": {"about": "Of the main states. Atoms are given in Å from the middle of the defect, with z along the line, and at the core y normal to {111}. The crystal's nearest neighbours are 2.07 Å apart.", "clean_core": {"period_ang": 6.77, "in_6.77_ang_of_line": {"rings_of_3_4_5_or_7_atoms": {"5": 3}, "atoms_without_their_four_usual_neighbours": {"As bonded to 1 As and 3 B": 2}}, "shortest_and_longest_bonds_ang": {"B–As": [2.01, 2.19], "As–As": [2.6, 2.6]}, "least_and_greatest_bond_angle_deg": [93, 125]}, "at_the_core": {"ang_from_the_core's_middle": 1.8, "side": "level with its middle", "clean_site's_Voronoi_volume_percent_over_the_crystal's": 6.4, "clean_site's_neighbours": {"As": 4}, "electron's_potential_energy_at_the_clean_site_over_the_far_atoms'_eV": -0.56, "nearest_atoms": "4 As at 1.99–2.15 Å from the defect's middle", "ang_off_its_site": 0.0, "host_atoms_that_moved_over_0.3_bonds": 0, "moment_added_to_the_cell_muB": 0.0, "charge_correction_eV": 0.1, "atoms": ["As 1.66 -0.75 -0.80", "As -1.04 -0.60 1.62", "As 0.28 1.98 0.50", "As -1.08 -0.80 -1.68", "B -0.76 2.69 -1.25", "B 1.70 -2.80 -0.36", "B -0.12 -0.03 -3.34", "B -1.15 -2.74 1.54", "B -2.96 0.00 -1.56", "B -0.15 0.03 3.42", "B -2.96 0.02 1.81", "As -0.22 -3.50 -0.18", "B -0.76 2.81 2.07", "B -1.20 -2.83 -1.86", "B 3.54 -0.01 -0.65", "As 0.19 2.03 -2.97", "B 2.25 2.73 0.72", "As -2.77 2.07 -1.37"]}, "in_the_perfect_crystal": {"nearest_atoms": "4 As at 2.02–2.03 Å from the defect's middle", "ang_off_its_site": 0.0, "host_atoms_that_moved_over_0.3_bonds": 0, "moment_added_to_the_cell_muB": 0.0, "charge_correction_eV": 0.1, "atoms": ["As -1.89 -0.71 0.06", "As 0.03 2.02 -0.06", "As 0.97 -0.61 -1.67", "As 0.90 -0.71 1.67", "B -2.89 -0.01 -1.65", "B 2.88 -0.01 1.67", "B -0.95 2.73 1.65", "B 0.97 -2.71 -1.67", "B 0.02 0.01 -3.39", "B 0.00 -0.02 3.39", "B -0.96 2.78 -1.70", "B 1.95 2.78 -0.02", "B -2.94 -0.02 1.70", "B 0.97 -2.76 1.71", "B 2.93 0.01 -1.72", "B -1.97 -2.76 0.02"]}}, "notes_on_the_results": {"doubts": ["In r²SCAN the clean cell would itself take up charge at that Fermi level, so the neutral line isn't the true reference there."]}, "run_times": ["r²SCAN relaxation of the host alone in the dipole's cell, with a search for lower electronic states, in our DFT code (576 atoms): 33 s on one H100.", "a search of a defect's sites and shapes, with the learned potential PET-MAD, 2 runs (576 atoms): 330 to 355 s each on 16 vCPUs (AMD EPYC 9755).", "r²SCAN relaxation of the defect in the dipole's cell, with a search for lower electronic states, in our DFT code, 17 runs (575 atoms): 22 to 150 s each on one H100.", "relaxations with a learned potential, and not DFT, 24 runs (575 atoms): 4 to 14 s each on one shared H100.", "HSE06 single point of the defect in the dipole's cell, with a search for lower electronic states, in our DFT code, 4 runs (575 atoms): 38 to 46 s each on one H100.", "HSE06 single point of the host alone in the dipole's cell, with a search for lower electronic states, in our DFT code (576 atoms): 39 s on one H100.", "r²SCAN relaxation of carriers that the clean core traps, in the dipole's cell, with a search for lower electronic states, in our DFT code, 2 runs (576 atoms): 25 to 28 s each on one H100.", "HSE06 single point of carriers that the clean core traps, in the dipole's cell, with a search for lower electronic states, in our DFT code (576 atoms): 38 s on one H100.", "dielectric-dependent r²SCAN hybrid single point of the defect in the dipole's cell, with a search for lower electronic states, in our DFT code (575 atoms): 61 s on one H100.", "dielectric-dependent r²SCAN hybrid single point of the host alone in the dipole's cell, with a search for lower electronic states, in our DFT code (576 atoms): 48 s on one H100.", "r²SCAN relaxation of the host alone in the perfect supercell, with a search for lower electronic states, in our DFT code (576 atoms): 20 s on one H100.", "r²SCAN relaxation of the defect in the perfect supercell, with a search for lower electronic states, in our DFT code, 6 runs (575 atoms): 27 to 122 s each on one H100.", "HSE06 single point of the defect in the perfect supercell, with a search for lower electronic states, in our DFT code, 6 runs (575 atoms): 41 to 195 s each on one H100.", "HSE06 single point of the host alone in the perfect supercell, with a search for lower electronic states, in our DFT code (576 atoms): 38 s on one H100.", "dielectric-dependent r²SCAN hybrid single point of the defect in the perfect supercell, with a search for lower electronic states, in our DFT code (575 atoms): 53 s on one H100.", "dielectric-dependent r²SCAN hybrid single point of the host alone in the perfect supercell, with a search for lower electronic states, in our DFT code (576 atoms): 47 s on one H100."]}